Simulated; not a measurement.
{"formula": "Ba2Sn3O8", "space_group": "C2/m", "property": "Seebeck coefficient against doping and temperature", "of": {"carriers": "electrons"}, "method": {"name": "Boltzmann equation at a constant relaxation time, on r²SCAN's bands with spin–orbit coupling", "program": "The DFT code and BoltzTraP2 26.3.1"}, "notes": ["BoltzTraP2 interpolated the bands from 207 k-points that symmetry leaves distinct, and misses further points near the edges by about 1 meV.", "Each mass is that of one parabolic band with as many electrons and the same conductivity or Seebeck coefficient.", "The values without an axis are for grains of all orientations side by side. In so low a symmetry the axes are the conductivity's principal ones, which are found anew at each doping and temperature.", "While one sign of carrier conducts, the coefficient depends on how the relaxation time changes with energy, and not on its length. The second set of values has scattering in proportion to the density of states, which in doped crystals missed measurements by more, nearly always falling short, and sometimes had the wrong sign.", "The highest power factor is sought among the dopings of 10¹⁷ to 10²¹ per cm³ that give the coefficient the carriers' own sign, and leave the Fermi level within 0.5 eV of the gap.", "Doping only moves the Fermi level in the static crystal's bands, which is crude at 10²¹ per cm³. Phonon drag and polarons are left out, and whether the crystal can be so doped or so heated isn't calculated.", "The remaining notes are on the crystal's structure and ground state.", "The gap in r²SCAN is typically 20 to 30% too narrow, by our tests."], "caution": "Some of these results are doubtful; see the notes after them.", "values": {"net_doping_per_cm3": [1e+18, 1e+19, 1e+20, 1e+21], "seebeck_coefficient_microvolt_per_K": {"300 K": [-371, -184, -54, null], "600 K": [-461, -267, -102, null], "900 K": [-515, -319, -141, null]}, "seebeck_coefficient_with_scattering_by_density_of_states_microvolt_per_K": {"300 K": [-321, -142, -33, null], "600 K": [-411, -220, -67, null], "900 K": [-464, -269, -98, null]}, "seebeck_coefficient_by_axis_microvolt_per_K": {"best conducting": {"300 K": [-371, -184, -55, null], "600 K": [-462, -268, -104, null], "900 K": [-517, -321, -143, null]}, "second": {"300 K": [-371, -183, -54, null], "600 K": [-461, -267, -102, null], "900 K": [-515, -319, -142, null]}, "third": {"300 K": [-370, -183, -53, null], "600 K": [-460, -265, -100, null], "900 K": [-513, -317, -138, null]}}, "conductivity_over_relaxation_time_1e18_per_ohm_m_s": {"300 K": [0.073, 0.72, 6.8, null], "600 K": [0.07, 0.7, 6.7, null], "900 K": [0.068, 0.68, 6.5, null]}, "conductivity_over_relaxation_time_by_axis_1e18_per_ohm_m_s": {"best conducting": {"300 K": [0.088, 0.88, 8.3, null], "600 K": [0.086, 0.86, 8.2, null], "900 K": [0.084, 0.83, 8.1, null]}, "second": {"300 K": [0.073, 0.72, 6.8, null], "600 K": [0.07, 0.7, 6.6, null], "900 K": [0.068, 0.68, 6.5, null]}, "third": {"300 K": [0.057, 0.57, 5.2, null], "600 K": [0.055, 0.55, 5.1, null], "900 K": [0.053, 0.52, 5.0, null]}}, "fermi_level_above_the_conduction_band_bottom_eV": {"300 K": [-0.04, 0.03, 0.19, null], "600 K": [-0.15, -0.02, 0.18, null], "900 K": [-0.27, -0.08, 0.16, null]}, "conductivity_mass_in_electron_masses": {"300 K": [0.39, 0.39, 0.42, null], "600 K": [0.4, 0.4, 0.42, null], "900 K": [0.41, 0.42, 0.43, null]}, "seebeck_mass_in_electron_masses": {"300 K": [0.38, 0.39, 0.4, null], "600 K": [0.39, 0.39, 0.4, null], "900 K": [0.39, 0.4, 0.4, null]}, "highest_power_factor_over_relaxation_time_1e10_W_per_m_K2_s": {"300 K": 2.6, "600 K": 7.2, "900 K": 13}, "doping_at_that_power_factor_per_cm3": {"300 K": 2e+19, "600 K": 6e+19, "900 K": 1e+20}, "seebeck_coefficient_at_that_power_factor_microvolt_per_K": {"300 K": -130, "600 K": -132, "900 K": -134}, "gap_of_these_bands_eV": 2.85}, "structure": {"cell": {"a": 12.628, "b": 6.49, "c": 5.475, "beta": 110.01}, "sites": [["Ba", "4i", 0.2822, 0, 0.832], ["Sn", "2a", 0, 0, 0], ["Sn", "4h", 0, 0.2594, 0.5], ["O", "4i", 0.0914, 0, 0.4031], ["O", "4i", 0.3966, 0, 0.5215], ["O", "8j", 0.0929, 0.2169, 0.8853]], "relaxed_in": "r²SCAN", "starting_structure": "a calculated one, made by putting other elements into a structure from the Materials Project or the Crystallography Open Database and relaxing it with the learned potential PET-OMat"}, "ground_state": {"method": "r²SCAN", "program": "dft", "energy_above_hull_meV_per_atom": 46, "magnetic_order": "none"}, "notes_on_the_results": {"notes": ["The bands have a gap of 2.85 eV, against a gap of 2.85 eV without spin–orbit coupling.", "Within 0.3 eV of their bottom, the conduction bands have minima at Γ (one valley).", "A null Seebeck coefficient at one doping is where the Fermi level would lie over 0.5 eV beyond the gap, which wasn't calculated."], "on_the_method": {"known_error": "In our only tests with gaps over 1 eV in r²SCAN, on three oxides and TiCoSb, whose gaps reach 2.2 eV, it fell short of all 14 measured coefficients, typically by a third."}}, "run_times": {"this_property": ["r²SCAN+SOC single point with band energies, 3 runs (13 atoms, 48 k-points): from 15 s (bands at 41 k-points) to 33 s (bands at 147 k-points) on 16 vCPUs (AMD EPYC), summing to 66 s.", "BoltzTraP2, band interpolation and Boltzmann transport (13 atoms, 13 bands, 207 irreducible k-points): 5 s on 4 vCPUs (AMD EPYC).", "BoltzTraP2, band interpolation and search for valleys (13 atoms, 13 bands, 207 irreducible k-points): 2 s on 4 vCPUs (AMD EPYC).", "Together these used 18 vCPU-minutes."]}}